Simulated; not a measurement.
{"formula": "Mg(IO3)2", "space_group": "P2_1", "property": "Seebeck coefficient against doping and temperature", "of": {"carriers": "electrons"}, "method": {"name": "Boltzmann equation at a constant relaxation time, on HSE06's bands with spin–orbit coupling, as our own script fitted them to its levels and r²SCAN's", "program": "The DFT code and BoltzTraP2 26.3.1", "known_error": "In our only tests with gaps over 1 eV in r²SCAN, on three oxides and TiCoSb, whose gaps reach 2.2 eV, it fell short of all 14 measured coefficients, typically by a third. Our checks add no k-points between the lines that a note describes, so a value can occasionally be off by several times what they show, above all where many bands cross near an edge, as in a supercell."}, "notes": ["Each mass is that of one parabolic band with as many electrons and the same conductivity or Seebeck coefficient.", "The values without an axis are for grains of all orientations side by side. In so low a symmetry the axes are the conductivity's principal ones, which are found anew at each doping and temperature.", "While one sign of carrier conducts, the coefficient depends on how the relaxation time changes with energy, and not on its length. The second set of values has scattering in proportion to the density of states, which in doped crystals missed measurements by more, nearly always falling short, and sometimes had the wrong sign.", "The highest power factor is sought among the dopings of 10¹⁷ to 10²¹ per cm³ that give the coefficient the carriers' own sign, and leave the Fermi level within 0.5 eV of the gap.", "Doping only moves the Fermi level in the static crystal's bands, which is crude at 10²¹ per cm³. Phonon drag and polarons are left out, and whether the crystal can be so doped or so heated isn't calculated.", "The remaining notes are on the crystal's structure and ground state.", "The gap in r²SCAN is typically 20 to 30% too narrow, by our tests."], "caution": "The crystal's structure or ground state is in some doubt; see the notes after the results.", "structure": {"cell": {"a": 5.506, "b": 5.161, "c": 9.457, "beta": 90.33}, "sites": [["Mg", "2a", 0.2325, 0, 0.2455], ["I", "2a", 0.2622, 0.5734, 0.5669], ["I", "2a", 0.2697, 0.0924, 0.8994], ["O", "2a", 0.0127, 0.2331, 0.3731], ["O", "2a", 0.089, 0.2875, 0.7786], ["O", "2a", 0.1567, 0.2143, 0.0662], ["O", "2a", 0.3322, 0.7843, 0.4195], ["O", "2a", 0.4494, 0.7764, 0.1073], ["O", "2a", 0.4712, 0.7216, 0.6925]], "relaxed_in": "r²SCAN", "starting_structure": "a calculated one from the Materials Project"}, "values": {"net_doping_per_cm3": [1e+18, 1e+19, 1e+20, 1e+21], "seebeck_coefficient_microvolt_per_K": {"300 K": [-632, -434, -240, -77], "600 K": [-710, -512, -315, -128], "900 K": [-751, -553, -355, -163]}, "seebeck_coefficient_with_scattering_by_density_of_states_microvolt_per_K": {"300 K": [-586, -388, -195, -44], "600 K": [-665, -467, -270, -93], "900 K": [-713, -515, -317, -131]}, "seebeck_coefficient_by_axis_microvolt_per_K": {"best conducting": {"300 K": [-633, -435, -240, -77], "600 K": [-710, -512, -315, -128], "900 K": [-753, -555, -357, -165]}, "second": {"300 K": [-622, -424, -230, -69], "600 K": [-695, -496, -300, -142], "900 K": [-762, -564, -367, -178]}, "third": {"300 K": [-646, -448, -254, -84], "600 K": [-727, -529, -331, -110], "900 K": [-736, -538, -338, -138]}}, "conductivity_over_relaxation_time_1e18_per_ohm_m_s": {"300 K": [0.017, 0.17, 1.7, 15], "600 K": [0.015, 0.15, 1.5, 13], "900 K": [0.013, 0.13, 1.2, 11]}, "conductivity_over_relaxation_time_by_axis_1e18_per_ohm_m_s": {"best conducting": {"300 K": [0.024, 0.24, 2.4, 22], "600 K": [0.021, 0.21, 2.1, 19], "900 K": [0.018, 0.18, 1.8, 16]}, "second": {"300 K": [0.016, 0.16, 1.6, 12], "600 K": [0.013, 0.12, 1.2, 11], "900 K": [0.01, 0.1, 1.0, 9.7]}, "third": {"300 K": [0.011, 0.11, 1.1, 11], "600 K": [0.011, 0.11, 1.1, 9.3], "900 K": [0.0093, 0.093, 0.91, 7.6]}}, "fermi_level_above_the_conduction_band_bottom_eV": {"300 K": [-0.13, -0.07, 0.0, 0.11], "600 K": [-0.31, -0.19, -0.07, 0.09], "900 K": [-0.51, -0.33, -0.15, 0.06]}, "conductivity_mass_in_electron_masses": {"300 K": [1.7, 1.7, 1.7, 1.9], "600 K": [1.9, 1.9, 1.9, 2.2], "900 K": [2.2, 2.2, 2.3, 2.5]}, "seebeck_mass_in_electron_masses": {"300 K": [2.9, 2.9, 2.9, 2.7], "600 K": [2.7, 2.7, 2.7, 2.4], "900 K": [2.5, 2.5, 2.4, 2.3]}, "highest_power_factor_over_relaxation_time_1e10_W_per_m_K2_s": {"300 K": 12, "600 K": 23, "900 K": 30}, "doping_at_that_power_factor_per_cm3": {"300 K": 3e+20, "600 K": 6e+20, "900 K": 8e+20}, "seebeck_coefficient_at_that_power_factor_microvolt_per_K": {"300 K": -151, "600 K": -172, "900 K": -181}, "gap_of_these_bands_eV": 4.94}, "ground_state": {"method": "r²SCAN", "program": "dft", "energy_above_hull_meV_per_atom": 0, "magnetic_order": "none"}, "notes_on_the_results": {"notes": ["The bands are r²SCAN's, corrected by a fit to HSE06's own levels at 38 k-points. Near the edges the fit misses a point that is left out of it by about 6 meV, on average.", "The bands have a gap of 4.94 eV.", "Within 0.3 eV of their bottom, the conduction bands have minima at a point near k = (0, 0.42, 0) (2 valleys, in one spin–orbit branch), at the zone-boundary point k = (0.5, 0, 0) (one valley), at a point near k = (0, 0.35, 0.5) (2 valleys, in one spin–orbit branch, 0.25 eV higher) and at the zone-boundary point k = (0.5, 0, −0.5) (one valley, in one spin–orbit branch, 0.29 eV higher). Here k is in the reciprocal axes of the conventional cell. Valleys with a barrier of under 15 meV between them count as one. Where the coupling parts the spins, a valley that is named for a point may lie beside it. Where two bands cross, the interpolation can make the crossing look like a valley.", "The sums count the calculated bands' states within 1.2 eV of the band edges, with BoltzTraP2's limit on the Fermi function's argument (fd._FD_XMAX) set to 60. For the second set, our script finds the mean squared velocity at each energy in bins of 0.005 meV, on up to eight randomly shifted k-meshes.", "BoltzTraP2 interpolated the bands from 696 k-points that symmetry leaves distinct, and misses further points near the edges by about 1 meV. The crystal's lattice planes lie up to 9.5 Å apart, so each k-point near a band edge was put on a line of 12 across the zone, at right angles to those planes. As a check, the sums were repeated with lines of half as many, and with a Fourier series that is smoother from one line to the next, each time with other random shifts. That changes the given tables of Seebeck coefficients and conductivities by 3% or less, with a coefficient's size taken as at least 86 μV/K and at most 500.", "The remaining notes are on the crystal's structure and ground state.", "Only estimates put some other structures of this formula higher, so one may still be lower. They rest on stored DFT results in the DFT code's r²SCAN+rVV10, shifted by a fit to the scale of the DFT code's r²SCAN. Only the shift depends on structures that a learned potential relaxed."]}, "run_times": {"this_property": ["r²SCAN+SOC single point with band energies, 8 runs (18 atoms, 36 k-points): from 17 s (bands at 8 k-points) to 67 s (bands at 76 k-points) on 16 vCPUs (AMD EPYC), summing to 4.9 min.", "Gaussian-process model of a hybrid's correction to the bands, 3 runs: 2 to 3 s each on 4 vCPUs (AMD EPYC), summing to 7 s.", "HSE06+SOC single point with band energies, 3 runs (18 atoms, 18 k-points, light settings): from 95 s (bands at 9 k-points) to 1.8 min (bands at 12 k-points) on 32 vCPUs (AMD EPYC), summing to 5.0 min.", "r²SCAN+SOC single point with band energies, 5 runs (18 atoms, 36 k-points): from 98 s to 4.0 min (both of those: bands at 82 k-points) on 16 vCPUs (Intel Xeon), summing to 15 min.", "BoltzTraP2, band interpolation and Boltzmann transport, 3 runs (18 atoms, 30 bands): from 56 s (696 irreducible k-points) to 72 s (390 irreducible k-points) on 4 vCPUs (Intel Xeon), summing to 3.3 min.", "BoltzTraP2, band interpolation and search for valleys (18 atoms, 30 bands, 293 irreducible k-points): 7 s on 4 vCPUs (Intel Xeon).", "Together these used 8.2 vCPU-hours."]}}